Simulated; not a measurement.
{"formula": "CsLaMnTe3", "space_group": "Cmcm", "property": "orbital make-up of the electronic states", "method": {"name": "r²SCAN+rVV10, with Löwdin's projections of the states", "program": "our DFT code", "known_error": "In our tests on 61 crystals, our DFT code and VASP agreed within 0.05 eV on a centre and 1 point on a share nine times in ten, but another choice of orbitals often changes a share by 10 to 60% of itself, and typically moves a centre by 0.1 eV, or by 0.3 for an early metal's d and 0.7 for a metal's p."}, "notes": ["Our DFT code projects the states on free atoms' orbitals, made orthogonal by Löwdin's method, and our own script averages over energy, so counts and shares are approximate.", "A shell's centre is the mean energy of the middle 80% of its filled states, over all its element's atoms, and its marks are the means around their 10% and 90% points. Its count includes its share of the bonds, so a formally empty shell has one too.", "Energies are from the valence-band top, and states are counted down to −12 eV, or −17 for Cs 5p, La 5d, Te 5s and Te 5p. A shell may have gaps between its marks, so its centre is a mean and needn't be a level. Weight in a distant band can pull a mark far out, and the centre too.", "The shares of the highest filled and the lowest empty state are means over any states that are degenerate with them. Those within 0.3 eV can differ, since a flatter band nearby can outweigh that state.", "The rest of the states lies in shells that aren't named, such as most elements' outer s, or in no orbital, as between the atoms. Most metals' empty p shells aren't projected on, so their neighbours' counts and shares take in part of that weight.", "The empty d shell of Cs isn't projected on, so the other atoms' shares take in part of that weight.", "The d shell of La is wide enough to take in part of the neighbours' states, so its weight in the filled states can be too high.", "The f shell of La is empty in the free atom, so its count is mixed in from other states, and its weight in the filled states depends much on the projection.", "r²SCAN puts the empty f levels of La too low, so their share of the lowest empty states can be too high.", "These states are calculated without spin–orbit coupling, which would split Cs 5p and Te 5p.", "The remaining notes are on the crystal's structure and ground state.", "Without a U, the gap in r²SCAN+rVV10 of a compound with moments on an open d shell can be several times too narrow.", "With spin–orbit coupling a gap in r²SCAN+rVV10 is usually too narrow, so it needn't be nearer the real one than the gap without.", "r²SCAN+rVV10 can choose the wrong magnetic order, or give one to a crystal that really has none."], "caution": "The crystal's structure or ground state is in some doubt; see the notes after the results.", "structure": {"cell": {"a": 4.607, "b": 16.521, "c": 12.246}, "sites": [["Cs", "4c", 0, 0.2582, 0.25], ["La", "4a", 0, 0, 0], ["Mn", "4c", 0, 0.5402, 0.25], ["Te", "4c", 0, 0.943, 0.25], ["Te", "8f", 0, 0.3718, 0.5636]], "relaxed_in": "r²SCAN+rVV10", "starting_structure": "a calculated one from the Open Quantum Materials Database"}, "values": {"filled_shells": {"Cs 5p": {"electrons_per_atom": 6.0, "centre_eV": -8.09, "lower_mark_eV": -8.2, "upper_mark_eV": -8.0}, "La 5d": {"electrons_per_atom": 1.9, "centre_eV": null, "lower_mark_eV": null, "upper_mark_eV": -0.7}, "La 4f": {"electrons_per_atom": 0.2, "centre_eV": -0.74, "lower_mark_eV": -3.2, "upper_mark_eV": -0.1}, "Mn 3d": {"electrons_per_atom": 5.4, "centre_eV": -2.8, "lower_mark_eV": -3.3, "upper_mark_eV": -0.9}, "Te 5s": {"electrons_per_atom": 1.8, "centre_eV": -9.98, "lower_mark_eV": -10.6, "upper_mark_eV": -8.7}, "Te 5p": {"electrons_per_atom": 4.8, "centre_eV": -1.45, "lower_mark_eV": -3.0, "upper_mark_eV": -0.3}}, "shares_within_0.3_eV_of_the_valence_band_top_percent": {"Te 5p": 80, "Mn 3d": 10, "La 4f": 4, "La 5d": 2, "the rest": 3}, "shares_within_0.3_eV_of_the_conduction_band_bottom_percent": {"Mn 3d": 42, "La 5d": 36, "La 4f": 6, "Te 5p": 6, "the rest": 9}, "shares_of_the_highest_filled_state_percent": {"Te 5p": 81, "Mn 3d": 11, "La 4f": 3, "La 5d": 2, "the rest": 3}, "shares_of_the_lowest_empty_state_percent": {"La 5d": 43, "Mn 3d": 42, "La 4f": 5, "Te 5p": 3, "the rest": 7}}, "ground_state": {"method": "r²SCAN+rVV10", "program": "our DFT code", "energy_above_hull_meV_per_atom": 11, "magnetic_order": "antiferromagnetic"}, "notes_on_the_results": {"notes": ["Part of La 5d lies far down, among the s bands, which pull its lower mark down to −8.6 eV, and can pull its centre too, which comes out at −2.25 eV, so neither is given as a value.", "The highest energy at which Cs 5p holds most of the states is −7.96 eV, and the next band begins 4.15 eV above that.", "The remaining notes are on the crystal's structure and ground state.", "The ground state's band edges weren't searched for again with spin–orbit coupling, so its gap with that may be too wide."]}, "run_times": {"this_property": ["Our DFT code, r²SCAN+rVV10 single point with density of states (24 atoms, 3×3×3 k-mesh, 245-point k-mesh for the density of states, spin-polarised): 7.0 min on 16 vCPUs (Intel Xeon)."]}}